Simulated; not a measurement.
{"formula": "Y2Ir2Si", "space_group": "C2/c", "property": "optical response and colour of a metal", "method": {"name": "r²SCAN", "program": "dft", "known_error": "In our tests on 21 metals, its reflectance near 633 nm missed the measured one by 4 percentage points in the median, but by 19 to 28 in copper, TiN and AuAl₂, and in an earlier test by 38 in VN."}, "notes": ["The spectrum is that of independent particles, without local fields or spin–orbit coupling. The free electrons' damping isn't calculated, but taken as 0.1 eV. The transitions between bands are smeared by 0.1 eV, and their lifetimes, which would smooth peaks and dips, are left out.", "A reflectance is a flat surface's at normal incidence, and the colour is that of its mirror reflection in daylight. They and ε are means over polarisations. The film is free-standing and has that mean ε, and the sunlight is AM1.5G. The sphere is far smaller than the wavelength, and a value for a range is a mean over photon energy. The dip is the lowest clear local minimum from 390 to 750 nm, and its place is only rough.", "The lowest plasmon is taken as the first energy at which ε₁ rises through zero with an ε₂ under 2, or under 5 if that zero is sharp. The strongest peak of energy loss can lie far higher. Over 8 eV ε₁ often grazes zero, so the plasmon can be many eV wide, and another zero could have counted. Its energy hasn't been tested against measurement."], "structure": {"cell": {"a": 9.753, "b": 5.489, "c": 7.534, "beta": 102.06}, "sites": [["Y", "8f", 0.1496, 0.1364, 0.1494], ["Ir", "8f", 0.1286, 0.3647, 0.5049], ["Si", "4e", 0, 0.6097, 0.25]], "relaxed_in": "r²SCAN", "starting_structure": "a calculated one from the Alexandria database"}, "values": {"unscreened_plasma_energy_of_free_electrons_eV": 2.83, "least_unscreened_plasma_energy_over_polarisations_eV": 2.22, "polarisation_of_plasmon_and_onset": "in the direction in which the crystal conducts best", "lowest_plasmon_eV": 15.43, "interband_onset_eV": null, "reflectance_percent": {"450 nm": 42, "550 nm": 42, "633 nm": 49, "650 nm": 50}, "permittivity_at_633_nm": {"ε1": 0.41, "ε2": 15}, "dip_in_reflectance": {"wavelength_nm": 520, "reflectance_percent": 40}, "interband_ε2": {"0.5 eV": 58, "0.75 eV": 40, "1 eV": 31, "1.25 eV": 27, "1.5 eV": 21, "2 eV": 14, "3 eV": 14, "5 eV": 8.1}, "colour_CIELAB": {"L*": 72, "a*": 6, "b*": 1, "C*": 6}, "sunlight_absorbed_by_an_opaque_piece_percent": 48, "daylight_through_a_10_nm_film_percent": 35, "width_of_hyperbolic_range_eV": 0.0, "absorption_of_a_small_sphere_in_water_um2_per_um3": {"400 to 700 nm": 15, "700 to 1350 nm": 5.9}, "mean_interband_ε2_from_800_to_2500_nm": 34}, "ground_state": {"method": "r²SCAN", "program": "dft", "energy_above_hull_meV_per_atom": 23, "magnetic_order": "none"}, "notes_on_the_results": {"notes": ["The free electrons' plasma energy is 2.83 eV (3.7 at 9° from c, 2.4 along b and 2.2 nearly perpendicular to the bc plane). The plasmon is given for light polarised in the direction in which the crystal conducts best. That polarisation's ε₁ first rises through zero at 2.39 eV, but with an ε₂ of 13 that is too damped to count as a plasmon. The lowest zero that is sharp, or has little loss, is the plasmon at 15.43 eV.", "Up to 8 eV, the mean ε₂ of the transitions between bands has a local peak of 14 at 3.2 eV. For light polarised in the direction in which the crystal conducts best, the ε₂ of the transitions between bands is already over 1 at 0.3 eV, the lowest energy that is looked at, so no onset is given. A clear window, in which it stays under 1 just above the plasmon, is looked for only where the plasmon lies under 5 eV.", "At 633 nm, by axis, ε is −5.6 + 14i at 25° from c, 2.7 + 17i at 37° from a and 4.2 + 12i along b. Depending on the polarisation, the reflectance runs from 41 to 57%, a contrast of 16 points.", "The absorption of a small sphere of it in water has no strong, clear peak between 0.5 and 5 eV, but rises to 55 μm² per μm³ by 5 eV. The sphere's plasmon needs ε₁ near −3.5 and a small ε₂.", "From 0.46 eV to 2.64 eV, ε₁ is negative for one polarisation and positive for another, and that is the widest of several such stretches. But to count as hyperbolic it has to be larger in size than ε₂ in both, and no such range is 0.05 eV wide. Within that stretch it comes nearest at 0.96 eV, where ε is −17 + 43i at 8° from c and 11 + 29i along b."]}, "run_times": {"this_property": ["r²SCAN single point with independent-particle optics (10 atoms, 300 k-points, 150-point k-mesh for the optics, 159 bands, k·p interpolation between the k-points): 2.1 min on 4 vCPUs (AMD EPYC)."]}}